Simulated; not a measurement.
{"subject": "A step of wet etching: the Si–Si bond of Si(OH)₃–Si(OH)₃, attacked in water by HO₂⁻, as an oxidant, with 3 further water molecules", "context": "The cluster is a free molecule that stands for one site of silicon, with no lattice to hold it. The etchant is met in the SC-1 clean. Clusters and etchants are crossed systematically, so this needn't be a workable etch, and one step's rate isn't a film's etch rate.", "cluster_smiles": "O[Si:1](O)(O)[Si:2](O)(O)O", "etchant_smiles": "[O-:3][OH:4]", "numbered_atoms": "1 is the centre, 2 leaves it, and 3 or an atom like it attacks, and parts from 4. Protons on N, O, S and halogens are free to move, so the names are of the starting forms.", "total_charge": -1, "method": {"search": "A learned potential (OrbMol-v2), with a correction for the solvent that we fitted to DFT, searched at random for the complexes, intermediates and saddles, with protons passing directly or by way of the other molecules. It kept only paths on which the named etchant breaks the named bond, though a water may bind the centre too, and which leave the cluster's other bonds whole. So an attack by another of the molecules, on another bond or on a capping group may be faster. Most of that search ran on a quicker network that we taught to copy the potential, which then refined the lowest. All structures are closed shells, so no path by way of radicals, or of the solid's own electrons and holes, was searched.", "structures_and_vibrations": "B3LYP-D4 in PySCF, in a C-PCM continuum of water with SMD's radii (but at least 2 Å for metals), then converged the lowest candidates, followed each saddle downhill to both its ends by relaxations in short steps, and gave the vibrations, by differences of its forces. Its basis is def2-SVP on H to F, and def2-TZVP on heavier atoms without the main groups' f functions, with diffuse functions on N, chalcogens and halogens. Every structure, vibration and energy here is from DFT or beyond. ", "energies": "Final energies are single points by PySCF, in the def2-TZVPD basis with density fitting, in SMD's continuum of water at 25 °C, with SMD18's radii for Br and I and at least 2 Å for each metal. Elements past Kr have def2's scalar-relativistic core potentials, and there is no other relativity, no spin–orbit coupling and no counterpoise correction. The second continuum is C-PCM, with 1.2 times the van der Waals radii (1.32 Å for H, and at least 2.4 Å for metals) and no surface tensions. The values in a vacuum are on the same structures. There most ions with two or more negative charges don't bind their last electrons, which only the basis holds in. CCSD(T) is a composite estimate of its basis limit in a vacuum, with ωB97M-V's solvation energy added: Hartree–Fock in quadruple zeta, MP2's correlation extrapolated from triple and quadruple zeta (both by PySCF), and Psi4's DLPNO-CCSD(T) less its local MP2 in triple zeta, with its normal cut-offs, but for a tight one on pairs and looser ones on triples. The bases are jun-cc-pV(n+d)Z for H, B to F and Al to Cl, cc-pwCVnZ for the d block, and aug-cc-pwCVnZ less its highest diffuse shell for the heavier p block, with core potentials from Cu on. The d block's outer cores and the heavier p block's d shells are correlated, and other cores are frozen. On 14 small reactions of ours, the local approximation was 0.014 eV (0.6% of their mean size) from canonical CCSD(T) on average, and at most 0.04 eV (3%), and bound every complex a little too weakly.", "charges_and_bond_orders": "Charges, Wiberg's bond orders (both in intrinsic atomic orbitals) and frontier levels are ωB97M-V's in SMD. Atoms are numbered by their lines in that point's own structure, and angles are in degrees.", "free_energies": "A free energy adds to each method's energy the zero-point and thermal terms of a rigid rotor and harmonic oscillator, with Grimme's free-rotor entropy for soft modes, at 1 mol/L. Each state is the lowest arrangement that was found for it, with no symmetry number or entropy of conformers, so values are for one bond. Changes of conformer and of hydrogen bonds, the moves of protons away from an intermediate's centre or within the reactants' and products' complexes, and a metal's uptake of water are all taken to be fast.", "barriers_and_rates": "The barrier is the largest rise in free energy along the path, from the separate reactants, their complex, or any intermediate that is reached before that rise's top. B3LYP-D4, with estimated thermal terms, judges which minima off the path are so reached. But where such a minimum seemed deep enough to raise the barrier, and its way in lay within about 30 kJ/mol of that top, ωB97M-V at 25 °C settles it for all methods. Every method's barrier is along the path that is lowest by ωB97M-V, which needn't be its own lowest. Rates are Eyring's, with no tunnelling or recrossing. The continuum is that of pure water at 25 °C at every temperature, which is a rough stand-in for a hot or concentrated bath, and its own entropy is counted in the energy. Bringing molecules together costs a gas's entropy here, so a barrier from the separate reactants probably grows too fast with temperature, by roughly 15 kJ/mol in 100 K, and these rates give no reliable activation energy."}, "known_errors": "These calculations missed their check against measurements, in every method. On 31 measured rates of molecules in water, ωB97M-V's barriers are 13 kJ/mol (17%) off on average, which is over a hundredfold in rate. It orders 49 of 53 clearly different pairs of molecules' rates rightly, but its differences are about as far off as the measured ones are large. Against 19 etch rates of Si, Ge and their compounds, each taken as one site's barrier, it's 27 kJ/mol (30%) off, and orders only 16 of 21 clear pairs rightly, so it doesn't predict selectivities. Its 22 activation energies are 30 kJ/mol (51%) too low on average. No molecule tested an oxidation, fluoride's attack on Si, or any bond of Si or Ge but Si–O, and nothing tested HfO₂, ZrO₂, a low-k film or any III–V compound but AlN. For Si–Si and Si–H bonds, ωB97M-V's barriers are 4 kJ/mol (5%) off on average against five etch rates of silicon, in baths with no oxidant. In our oxidations by peroxides, ωB97M-V is on average 14 kJ/mol (about 12% of the barrier) above CCSD(T) at 100 highest saddles whose O–O is over 1.7 Å, by up to 49, but on average level with it at 292 shorter ones. So a barrier with a long O–O is probably too high, and its choice between two mechanisms with unlike O–O lengths is unreliable. The products' complex is the lowest oxidised form that was found, which may lie further steps beyond the last saddle. In our own tests, three new searches in place of the one, with an earlier and less thorough way of following them up, moved 102 barriers by 4 kJ/mol (6%) on average, 13 of them by over 10, and by at most 26. Converging and vibrating the structures again in a triple-zeta basis on every atom moved 21 smaller cases' barriers by 1.2 kJ/mol (1.4%) on average, and by at most 4. The forces leave out the grid's response. Adding it, on a finer grid, moved 34 structures' free energies by 0.3 kJ/mol on average (0.4% of a typical barrier), and by at most 3.", "separate_reactants": {"about": "The zero of every level is the cluster alone at 1 mol/L, and the etchant together with its waters at 1 mol/L, each in the continuum. The etchant's waters are arranged as in a further search, for forms with fewer hydrogen bonds, whose softer vibrations lower the free energy. ", "cluster": {"centre": "Si2", "centre's_charge": 1.48, "centre's_neighbours": [{"atoms": "Si2–Si5", "group": "Si(O)(O)(O), which leaves", "length_ang": 2.336, "bond_order": 0.81, "charge": 1.48}, {"atoms": "Si2–O1", "group": "OH", "length_ang": 1.647, "bond_order": 0.73, "charge": -0.92, "hydrogen_bonds_accepted": 0, "angle_from_the_leaving_atom": 113}, {"atoms": "Si2–O3", "group": "OH", "length_ang": 1.648, "bond_order": 0.73, "charge": -0.92, "hydrogen_bonds_accepted": 0, "angle_from_the_leaving_atom": 114}, {"atoms": "Si2–O4", "group": "OH", "length_ang": 1.647, "bond_order": 0.76, "charge": -0.91, "hydrogen_bonds_accepted": 0, "angle_from_the_leaving_atom": 105}], "highest_filled_eV": -10.017, "lowest_empty_eV": 0.655, "imaginary_modes_counted_as_real_per_cm": ["21i"]}, "etchant_with_its_waters": {"molecules": "HO₂⁻ + 3 H₂O", "highest_filled_eV": -8.871, "imaginary_modes_counted_as_real_per_cm": ["54i"]}}, "mechanism": "oxidation in several steps", "lowest_path_found": [{"point": "the reactants' complex", "molecules": "Si₂H₅O₆⁻ + H₂O₂ + 3 H₂O", "free_energy_at_25_C_kJ_per_mol": {"ωB97M-V": -1.4, "PBE0-D3(BJ)": -7.8, "r²SCAN-D4": -12.6, "LC-ωPBE-D3(BJ)": 6.1, "ωB97M-V in C-PCM": -8.6}, "energy_without_thermal_terms_by_ωB97M-V_kJ_per_mol": -97.5, "centre": "Si2", "centre's_charge": 1.44, "centre's_neighbours": [{"atoms": "Si2–Si5", "group": "Si(O)(O)(O), which leaves", "length_ang": 2.347, "bond_order": 0.78, "charge": 1.41}, {"atoms": "Si2–O1", "group": "OH", "length_ang": 1.666, "bond_order": 0.69, "charge": -0.95, "hydrogen_bonds_accepted": 0, "angle_from_the_leaving_atom": 108}, {"atoms": "Si2–O3", "group": "O", "length_ang": 1.597, "bond_order": 0.92, "charge": -1.08, "hydrogen_bonds_accepted": 2, "angle_from_the_leaving_atom": 109}, {"atoms": "Si2–O4", "group": "OH", "length_ang": 1.671, "bond_order": 0.69, "charge": -0.93, "hydrogen_bonds_accepted": 0, "angle_from_the_leaving_atom": 111}]}, {"point": "saddle 1", "what": "Between the two ends of its descents, Si5–O10 forms and H17 moves from O10 to O6.", "unstable_mode_per_cm": "127i", "that_mode_mostly_changes": ["Si5–O10"], "free_energy_at_25_C_kJ_per_mol": {"ωB97M-V": 18.5, "PBE0-D3(BJ)": 19.8, "r²SCAN-D4": 10.7, "LC-ωPBE-D3(BJ)": 27.6, "ωB97M-V in C-PCM": 10.1}, "energy_without_thermal_terms_by_ωB97M-V_kJ_per_mol": -75.8, "centre": "Si2", "centre's_charge": 1.46, "centre's_neighbours": [{"atoms": "Si2–Si5", "group": "Si(O)(O)(O)(O), which leaves", "length_ang": 2.356, "bond_order": 0.79, "charge": 1.39}, {"atoms": "Si2–O1", "group": "OH", "length_ang": 1.653, "bond_order": 0.73, "charge": -0.95, "hydrogen_bonds_accepted": 0, "angle_from_the_leaving_atom": 110}, {"atoms": "Si2–O3", "group": "OH", "length_ang": 1.65, "bond_order": 0.74, "charge": -0.94, "hydrogen_bonds_accepted": 0, "angle_from_the_leaving_atom": 113}, {"atoms": "Si2–O4", "group": "OH", "length_ang": 1.648, "bond_order": 0.75, "charge": -0.94, "hydrogen_bonds_accepted": 0, "angle_from_the_leaving_atom": 113}], "other_changing_bonds": [{"atoms": "Si5–O10", "length_ang": 2.299, "bond_order": 0.23}]}, {"point": "intermediate 1", "what": "an intermediate with the bond whole", "molecules": "Si₂H₇O₈⁻ + 3 H₂O", "free_energy_at_25_C_kJ_per_mol": {"ωB97M-V": 5.5, "PBE0-D3(BJ)": 8.3, "r²SCAN-D4": -2.6, "LC-ωPBE-D3(BJ)": 15.1, "ωB97M-V in C-PCM": -3.5}, "energy_without_thermal_terms_by_ωB97M-V_kJ_per_mol": -89.2, "centre": "Si2", "centre's_charge": 1.43, "centre's_neighbours": [{"atoms": "Si2–Si5", "group": "Si(O)(O)(O)(O), which leaves", "length_ang": 2.378, "bond_order": 0.77, "charge": 1.41}, {"atoms": "Si2–O1", "group": "OH", "length_ang": 1.656, "bond_order": 0.73, "charge": -0.94, "hydrogen_bonds_accepted": 0, "angle_from_the_leaving_atom": 113}, {"atoms": "Si2–O3", "group": "OH", "length_ang": 1.661, "bond_order": 0.72, "charge": -0.95, "hydrogen_bonds_accepted": 0, "angle_from_the_leaving_atom": 112}, {"atoms": "Si2–O4", "group": "OH", "length_ang": 1.653, "bond_order": 0.74, "charge": -0.94, "hydrogen_bonds_accepted": 0, "angle_from_the_leaving_atom": 114}]}, {"point": "saddle 2", "what": "Between the two ends of its descents, Si2–O9 forms, Si2–Si5 breaks, O9–O10 breaks, H15 moves from O3 to O13 and H20 moves from O13 to O10.", "unstable_mode_per_cm": "382i", "that_mode_mostly_changes": ["O9–O10", "Si2–O9"], "free_energy_at_25_C_kJ_per_mol": {"ωB97M-V": 23.8, "PBE0-D3(BJ)": 20.9, "r²SCAN-D4": -10.2, "LC-ωPBE-D3(BJ)": 49.8, "ωB97M-V in C-PCM": 14.2}, "energy_without_thermal_terms_by_ωB97M-V_kJ_per_mol": -62.7, "centre": "Si2", "centre's_charge": 1.44, "centre's_neighbours": [{"atoms": "Si2–Si5", "group": "Si(O)(O)(O)(O), which leaves", "length_ang": 2.441, "bond_order": 0.62, "charge": 1.51}, {"atoms": "Si2–O1", "group": "OH", "length_ang": 1.663, "bond_order": 0.72, "charge": -0.95, "hydrogen_bonds_accepted": 0, "angle_from_the_leaving_atom": 110}, {"atoms": "Si2–O3", "group": "OH", "length_ang": 1.657, "bond_order": 0.73, "charge": -0.94, "hydrogen_bonds_accepted": 0, "angle_from_the_leaving_atom": 117}, {"atoms": "Si2–O4", "group": "OH", "length_ang": 1.665, "bond_order": 0.7, "charge": -0.95, "hydrogen_bonds_accepted": 0, "angle_from_the_leaving_atom": 113}, {"atoms": "Si2–O9", "group": "O(O)(Si)", "length_ang": 2.363, "bond_order": 0.21, "charge": -0.59, "hydrogen_bonds_accepted": 0, "angle_from_the_leaving_atom": 43}], "other_changing_bonds": [{"atoms": "O9–O10", "length_ang": 1.607, "bond_order": 0.78}]}, {"point": "the products' complex", "molecules": "Si₂H₅O₇⁻ + 4 H₂O", "free_energy_at_25_C_kJ_per_mol": {"ωB97M-V": -607.5, "PBE0-D3(BJ)": -590.6, "r²SCAN-D4": -608.3, "LC-ωPBE-D3(BJ)": -593.2, "ωB97M-V in C-PCM": -620.3}, "energy_without_thermal_terms_by_ωB97M-V_kJ_per_mol": -698.1, "centre": "Si2", "centre's_charge": 1.94, "centre's_neighbours": [{"atoms": "Si2–Si5", "group": "Si(O)(O)(O)(O), which leaves", "length_ang": 3.103, "bond_order": 0, "charge": 1.89}, {"atoms": "Si2–O1", "group": "OH", "length_ang": 1.637, "bond_order": 0.75, "charge": -0.92, "hydrogen_bonds_accepted": 0}, {"atoms": "Si2–O3", "group": "OH", "length_ang": 1.632, "bond_order": 0.76, "charge": -0.95, "hydrogen_bonds_accepted": 0}, {"atoms": "Si2–O4", "group": "OH", "length_ang": 1.635, "bond_order": 0.76, "charge": -0.95, "hydrogen_bonds_accepted": 0}, {"atoms": "Si2–O9", "group": "O(Si)", "length_ang": 1.632, "bond_order": 0.71, "charge": -1.03, "hydrogen_bonds_accepted": 0}]}], "barrier": {"at_25_C_kJ_per_mol": {"ωB97M-V": 25.2, "PBE0-D3(BJ)": 28.8, "r²SCAN-D4": 23.3, "LC-ωPBE-D3(BJ)": 49.8, "ωB97M-V in C-PCM": 22.9}, "range_over_the_methods_kJ_per_mol": 26.9, "that_range_as_percent_of_ωB97M-V's_barrier": 107, "by_ωB97M-V_it_runs": "from the reactants' complex to saddle 2", "its_parts_by_ωB97M-V_kJ_per_mol": {"energy_in_a_vacuum": 34.9, "the_continuum": -0.2, "zero_point_energy": -7.9, "thermal_enthalpy": 2.2, "minus_T_times_entropy": -3.7}, "the_same_rise_by_the_structures'_B3LYP-D4_kJ_per_mol": 38.4}, "rates": [{"celsius": 25, "barrier_by_ωB97M-V_kJ_per_mol": 25.2, "log10_of_the_rate_per_second_with_1_mol_per_L_of_etchant": {"ωB97M-V": 8.4, "PBE0-D3(BJ)": 7.8, "r²SCAN-D4": 8.7, "LC-ωPBE-D3(BJ)": 4.1, "ωB97M-V in C-PCM": 8.8}, "log10_of_the_dilute_rate_constant_from_the_separate_reactants_by_ωB97M-V_L_per_mol_s": 8.6}, {"celsius": 80, "barrier_by_ωB97M-V_kJ_per_mol": 36.7, "log10_of_the_rate_per_second_with_1_mol_per_L_of_etchant": {"ωB97M-V": 7.4, "PBE0-D3(BJ)": 7.9, "r²SCAN-D4": 9.2, "LC-ωPBE-D3(BJ)": 3.6, "ωB97M-V in C-PCM": 8.9}}], "another_path": {"mechanism": "oxidation in several steps", "points": ["the reactants' complex", {"point": "saddle 3", "what": "Between the two ends of its descents, Si2–O9 forms.", "unstable_mode_per_cm": "129i", "that_mode_mostly_changes": ["Si2–O9"], "free_energy_at_25_C_kJ_per_mol": {"ωB97M-V": 20.6, "PBE0-D3(BJ)": 21.7, "r²SCAN-D4": 12.7, "LC-ωPBE-D3(BJ)": 29.9, "ωB97M-V in C-PCM": 11.7}, "energy_without_thermal_terms_by_ωB97M-V_kJ_per_mol": -73.1, "centre": "Si2", "centre's_charge": 1.39, "centre's_neighbours": [{"atoms": "Si2–Si5", "group": "Si(O)(O)(O), which leaves", "length_ang": 2.357, "bond_order": 0.79, "charge": 1.47}, {"atoms": "Si2–O1", "group": "OH", "length_ang": 1.666, "bond_order": 0.72, "charge": -0.93, "hydrogen_bonds_accepted": 0, "angle_from_the_leaving_atom": 123}, {"atoms": "Si2–O3", "group": "OH", "length_ang": 1.707, "bond_order": 0.63, "charge": -0.9, "hydrogen_bonds_accepted": 1, "angle_from_the_leaving_atom": 98}, {"atoms": "Si2–O4", "group": "OH", "length_ang": 1.673, "bond_order": 0.7, "charge": -0.92, "hydrogen_bonds_accepted": 0, "angle_from_the_leaving_atom": 117}, {"atoms": "Si2–O9", "group": "O(O)", "length_ang": 2.315, "bond_order": 0.22, "charge": -0.53, "hydrogen_bonds_accepted": 2, "angle_from_the_leaving_atom": 81}]}, {"point": "intermediate 2", "what": "an adduct", "molecules": "Si₂H₇O₈⁻ + 3 H₂O", "free_energy_at_25_C_kJ_per_mol": {"ωB97M-V": 6.6, "PBE0-D3(BJ)": 10.2, "r²SCAN-D4": -0.3, "LC-ωPBE-D3(BJ)": 16.9, "ωB97M-V in C-PCM": -2.5}, "energy_without_thermal_terms_by_ωB97M-V_kJ_per_mol": -88.0, "centre": "Si2", "centre's_charge": 1.39, "centre's_neighbours": [{"atoms": "Si2–Si5", "group": "Si(O)(O)(O), which leaves", "length_ang": 2.382, "bond_order": 0.77, "charge": 1.44}, {"atoms": "Si2–O1", "group": "OH", "length_ang": 1.689, "bond_order": 0.68, "charge": -0.93, "hydrogen_bonds_accepted": 0, "angle_from_the_leaving_atom": 122}, {"atoms": "Si2–O3", "group": "OH", "length_ang": 1.758, "bond_order": 0.57, "charge": -0.9, "hydrogen_bonds_accepted": 1, "angle_from_the_leaving_atom": 93}, {"atoms": "Si2–O4", "group": "OH", "length_ang": 1.695, "bond_order": 0.67, "charge": -0.92, "hydrogen_bonds_accepted": 0, "angle_from_the_leaving_atom": 122}, {"atoms": "Si2–O9", "group": "O(O)", "length_ang": 1.898, "bond_order": 0.43, "charge": -0.52, "hydrogen_bonds_accepted": 2, "angle_from_the_leaving_atom": 84}]}, {"point": "saddle 4", "what": "Between the two ends of its descents, Si5–O9 forms, Si2–Si5 breaks, O9–O10 breaks and H14 moves from O1 to O10.", "unstable_mode_per_cm": "407i", "that_mode_mostly_changes": ["O9–O10", "Si5–O9"], "free_energy_at_25_C_kJ_per_mol": {"ωB97M-V": 28.2, "PBE0-D3(BJ)": 25.3, "r²SCAN-D4": -6.5, "LC-ωPBE-D3(BJ)": 55.1, "ωB97M-V in C-PCM": 19.6}, "energy_without_thermal_terms_by_ωB97M-V_kJ_per_mol": -56.7, "centre": "Si2", "centre's_charge": 1.54, "centre's_neighbours": [{"atoms": "Si2–Si5", "group": "Si(O)(O)(O)(O), which leaves", "length_ang": 2.441, "bond_order": 0.61, "charge": 1.43}, {"atoms": "Si2–O1", "group": "OH", "length_ang": 1.681, "bond_order": 0.7, "charge": -0.92, "hydrogen_bonds_accepted": 0, "angle_from_the_leaving_atom": 128}, {"atoms": "Si2–O3", "group": "OH", "length_ang": 1.739, "bond_order": 0.56, "charge": -0.91, "hydrogen_bonds_accepted": 1, "angle_from_the_leaving_atom": 96}, {"atoms": "Si2–O4", "group": "OH", "length_ang": 1.692, "bond_order": 0.65, "charge": -0.89, "hydrogen_bonds_accepted": 1, "angle_from_the_leaving_atom": 116}, {"atoms": "Si2–O9", "group": "O(O)(Si)", "length_ang": 1.743, "bond_order": 0.59, "charge": -0.59, "hydrogen_bonds_accepted": 0, "angle_from_the_leaving_atom": 66}], "other_changing_bonds": [{"atoms": "Si5–O9", "length_ang": 2.35, "bond_order": 0.22}, {"atoms": "O9–O10", "length_ang": 1.619, "bond_order": 0.76}]}, "the products' complex"], "barrier_at_25_C_kJ_per_mol": {"ωB97M-V": 29.7, "PBE0-D3(BJ)": 33.1, "r²SCAN-D4": 25.3, "LC-ωPBE-D3(BJ)": 55.1, "ωB97M-V in C-PCM": 28.2}}, "net_reaction": {"about": "That bond's reaction with the neutral reagent, between separate molecules in the continuum with no explicit water, each at 1 mol/L but for water, which is pure. The path's own products may differ from these, as by taking up water. Against eight measured equilibria, ωB97M-V's net reactions are 28 kJ/mol (109%) too favourable for the four in which HF replaces a borate's OH, and 6 (47%) off on average for the rest.", "smiles": "OO + O[Si](O)(O)[Si](O)(O)O >> O + O[Si](O)(O)O[Si](O)(O)O", "free_energy_at_25_C_kJ_per_mol": {"ωB97M-V": -589.3, "PBE0-D3(BJ)": -564.5, "r²SCAN-D4": -581.9, "LC-ωPBE-D3(BJ)": -577.4, "CCSD(T)": -601.1, "ωB97M-V in C-PCM": -591.5}, "energy_without_thermal_terms_by_ωB97M-V_kJ_per_mol": -610.1}, "starts_in_the_search": 8114, "series": ["Si(OH)₃ bound to a substituted Si, in which what changes is the group that leaves", "Si(OH)₃–Si(OH)₃ with each etchant"], "structures_ang": {"the separate cluster": ["O 2.324 0.588 -0.226", "Si 0.877 0.021 -0.774", "O 1.326 -1.467 -1.319", "O 0.245 0.962 -1.968", "Si -0.762 -0.039 0.889", "O -2.054 -0.800 0.209", "O -1.147 1.452 1.476", "O -0.252 -0.780 2.270", "H 2.359 1.477 0.156", "H 0.657 -2.022 -1.749", "H 0.760 1.139 -2.772", "H -2.864 -0.937 0.726", "H -1.498 2.112 0.859", "H 0.029 -1.706 2.223"], "the reactants' complex": ["O 0.043 -1.647 2.243", "Si 1.098 -0.848 1.230", "O 1.078 0.740 1.387", "O 2.538 -1.561 1.686", "Si 0.541 -1.384 -0.986", "O 0.469 -2.995 -1.360", "O 1.593 -0.681 -2.052", "O -1.018 -0.901 -1.320", "O 1.925 2.475 -0.287", "O 1.490 2.021 -1.586", "O -1.181 1.843 -1.316", "O -1.404 1.725 1.344", "O -2.442 -0.943 1.118", "H -0.901 -1.493 2.024", "H 1.608 1.735 0.358", "H 3.346 -1.133 1.366", "H 1.198 -3.560 -1.063", "H 1.710 0.292 -1.919", "H -1.151 0.073 -1.431", "H 0.497 2.099 -1.543", "H -1.355 1.913 -0.334", "H -1.842 2.395 -1.760", "H -0.463 1.383 1.424", "H -1.948 0.915 1.406", "H -3.282 -1.421 1.184", "H -2.146 -1.040 0.185"], "saddle 1": ["O 0.450 -1.933 0.841", "Si 0.698 -0.366 1.307", "O 2.284 0.060 1.153", "O 0.494 -0.325 2.942", "Si -0.770 1.068 0.151", "O -2.082 0.366 -0.616", "O -0.267 2.508 -0.517", "O -1.599 1.714 1.498", "O 0.330 1.094 -2.771", "O 0.388 0.188 -1.629", "O 3.000 -0.102 -1.459", "O -0.038 -2.387 -1.829", "O -2.126 0.121 3.617", "H 0.289 -2.151 -0.111", "H 2.670 -0.006 0.244", "H -0.433 -0.274 3.277", "H -1.836 -0.121 -1.416", "H 0.068 2.390 -1.427", "H -2.246 2.410 1.305", "H 0.119 -1.404 -1.950", "H 2.009 -0.025 -1.606", "H 3.230 -1.003 -1.732", "H 0.708 -2.822 -2.267", "H -0.505 0.852 -3.209", "H -2.099 0.736 2.841", "H -2.735 -0.587 3.360"], "intermediate 1": ["O 0.284 -2.614 0.104", "Si 0.273 -1.187 0.944", "O 1.818 -0.719 1.337", "O -0.407 -1.646 2.379", "Si -0.915 0.552 -0.161", "O -2.160 0.153 -1.228", "O -0.368 2.151 -0.106", "O -2.054 0.853 1.151", "O 0.269 1.314 -2.607", "O 0.371 0.324 -1.532", "O 0.607 -2.146 -2.592", "O -1.143 0.678 3.682", "O 2.976 0.499 -0.846", "H 0.405 -2.561 -0.874", "H 2.340 -0.267 0.632", "H -0.618 -0.902 2.991", "H -1.851 -0.109 -2.107", "H -0.909 2.727 0.453", "H -2.775 0.208 1.198", "H -0.402 1.286 3.820", "H -0.187 -2.372 -3.100", "H 0.497 -1.191 -2.352", "H -1.491 0.892 2.775", "H 0.196 2.138 -2.084", "H 2.042 0.509 -1.180", "H 3.201 1.429 -0.695"], "saddle 2": ["O -1.766 1.246 -0.465", "Si -0.495 1.258 0.608", "O 0.414 2.631 0.426", "O -1.170 1.570 2.098", "Si 0.678 -0.881 0.522", "O 0.052 -1.548 2.006", "O 0.006 -2.111 -0.431", "O 2.284 -1.131 0.959", "O 0.998 0.156 -0.854", "O 2.037 -0.212 -2.024", "O -1.654 -0.883 -2.240", "O -2.447 -0.817 2.791", "O 2.108 2.623 -1.825", "H -1.745 0.542 -1.157", "H 1.026 2.632 -0.346", "H -1.737 0.837 2.429", "H 0.529 -1.263 2.799", "H -0.334 -2.867 0.068", "H 2.914 -0.755 0.327", "H 2.175 1.653 -1.975", "H -1.094 -1.439 -1.646", "H 1.410 -0.518 -2.702", "H -1.595 -1.217 2.478", "H -3.108 -1.081 2.133", "H 3.020 2.920 -1.688", "H -2.505 -1.344 -2.290"], "the products' complex": ["O -0.315 -1.935 3.837", "Si -0.696 -1.453 2.320", "O -1.934 -0.412 2.539", "O -1.112 -2.776 1.454", "Si 1.022 0.020 0.198", "O 1.626 1.475 0.673", "O -0.181 0.096 -0.845", "O 2.236 -0.894 -0.470", "O 0.568 -0.700 1.613", "O 0.024 1.840 -2.806", "O -2.421 0.964 0.269", "O -1.337 -2.250 -1.184", "O 1.945 3.202 -1.425", "H 0.328 -2.650 3.944", "H -2.181 0.148 1.753", "H -1.202 -2.667 0.468", "H 1.294 2.764 -2.033", "H 0.338 1.377 -3.597", "H 3.055 -0.976 0.040", "H -0.068 1.128 -2.099", "H -2.362 1.925 0.374", "H -1.580 0.697 -0.211", "H -0.884 -1.352 -1.155", "H -0.772 -2.805 -1.741", "H 1.807 2.124 -0.052", "H 2.804 3.109 -1.865"], "saddle 3": ["O 1.320 -0.954 1.590", "Si -0.048 -0.070 1.238", "O 0.146 1.134 2.432", "O -1.471 -0.743 1.801", "Si -0.211 1.337 -0.646", "O -1.594 1.076 -1.503", "O 1.133 1.227 -1.601", "O -0.350 2.929 -0.245", "O -0.252 -1.678 -0.415", "O 0.246 -2.964 0.064", "O 1.535 -1.352 -2.336", "O -2.288 -1.518 -2.030", "O 1.270 3.535 1.882", "H 1.311 -1.832 1.162", "H 0.293 0.814 3.336", "H -1.817 -1.439 1.222", "H -1.861 0.156 -1.754", "H 1.388 0.326 -1.925", "H 0.252 3.274 0.457", "H -0.515 -3.338 0.542", "H 2.371 -1.716 -2.008", "H 0.863 -1.545 -1.614", "H -1.521 -1.759 -1.426", "H -2.014 -1.802 -2.915", "H 0.900 4.222 2.457", "H 0.915 2.680 2.234"], "intermediate 2": ["O 1.491 -0.845 1.457", "Si -0.041 -0.273 1.035", "O 0.015 0.990 2.256", "O -1.335 -1.118 1.732", "Si -0.360 1.291 -0.734", "O -1.803 1.100 -1.522", "O 0.909 1.231 -1.803", "O -0.463 2.869 -0.263", "O -0.157 -1.561 -0.355", "O -0.154 -2.944 0.125", "O 1.691 -1.367 -2.310", "O -2.222 -1.549 -2.088", "O 1.290 3.308 1.807", "H 1.760 -1.636 0.967", "H 0.255 0.675 3.142", "H -1.624 -0.777 2.590", "H -2.034 0.188 -1.821", "H 1.265 0.343 -2.048", "H 0.187 3.174 0.413", "H -0.819 -2.887 0.842", "H 2.575 -1.565 -1.965", "H 1.069 -1.582 -1.569", "H -1.455 -1.668 -1.470", "H -1.891 -1.823 -2.957", "H 0.979 3.974 2.438", "H 0.871 2.453 2.098"], "saddle 4": ["O 0.573 1.197 2.444", "Si 0.039 0.929 0.873", "O 0.725 2.406 0.261", "O -1.554 1.415 0.577", "Si 1.026 -0.546 -0.804", "O 1.804 -1.903 -0.212", "O 2.240 0.171 -1.690", "O -0.126 -0.981 -1.917", "O -0.378 -0.752 1.070", "O -1.335 -1.266 2.271", "O 0.457 -3.465 1.760", "O -2.715 -0.396 -1.130", "O 1.174 2.635 -2.418", "H 0.409 0.448 3.036", "H 1.627 2.582 0.568", "H -1.662 2.355 0.370", "H 2.540 -2.248 -0.741", "H 1.970 1.023 -2.104", "H -1.069 -0.877 -1.641", "H -0.229 -2.819 2.026", "H 0.959 -2.977 1.075", "H -2.174 -1.321 1.782", "H -2.415 0.280 -0.476", "H -3.134 -1.089 -0.597", "H 0.349 2.542 -2.918", "H 0.899 2.656 -1.466"]}, "run_times": ["search by a learned potential (OrbMol-v2) plus a model of solvation (26 atoms): 603 s on 32 vCPUs (Intel Xeon).", "convergence of saddles, with the descents to their ends, by B3LYP-D4 in C-PCM water, in PySCF, 6 runs (26 atoms): 494 to 2,070 s each on 8 vCPUs (AMD EPYC, Intel Xeon).", "relaxation of the lowest candidates by B3LYP-D4 in C-PCM water, in PySCF, 5 runs (15 to 26 atoms): 308 to 626 s each on 8 vCPUs (AMD EPYC, Intel Xeon).", "vibrations by B3LYP-D4 in C-PCM water, in PySCF, 11 runs (14 to 26 atoms): 167 to 1,644 s each on 16 vCPUs (AMD EPYC, Intel Xeon).", "def2-TZVPD single points in PySCF, in four functionals in SMD water, and in ωB97M-V also in C-PCM and a vacuum, 10 runs (26 atoms): 555 to 952 s each on 8 vCPUs (AMD EPYC, Intel Xeon).", "search by a learned potential (OrbMol-v2) plus a model of solvation, 3 runs (12 to 15 atoms): 84 to 329 s each on 16 vCPUs (AMD EPYC).", "relaxation of the lowest candidates by B3LYP-D4 in C-PCM water, in PySCF, 4 runs (3 to 14 atoms): 17 to 353 s each on 4 vCPUs (AMD EPYC).", "vibrations by B3LYP-D4 in C-PCM water, in PySCF, 3 runs (3 to 12 atoms): 7 to 170 s each on 4 vCPUs (AMD EPYC).", "search by a learned potential (OrbMol-v2) plus a model of solvation, 2 runs (3 to 4 atoms): 10 to 60 s each on 4 vCPUs (AMD EPYC).", "def2-TZVPD single points in PySCF, in four functionals in SMD water, and in ωB97M-V also in C-PCM and a vacuum, 5 runs (3 to 15 atoms): 18 to 320 s each on 4 vCPUs (AMD EPYC, Intel Xeon)."]}